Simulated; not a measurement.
{"material": "amorphous SiO₂/largely crystalline HfO₂ with an oxide layer of 75% Ga and 25% Mo", "family": "dipole layers between amorphous silica and largely crystalline hafnia", "design": {"dopant": "Mo", "codopant": "Ga", "share": 75}, "added_cations_1e14_per_cm2": {"Ga": 5.44, "Mo": 1.81}, "method": "Learned potentials made this structure. NEP89 quenched the two films, and PET-MAD relaxed them, and then, with every mass set to 25 u, melted the middle of the stack at 5000 K, held it at 3200 K for 4.5 ps, cooled it to 1400 K in 9 ps and then to 100 K, and relaxed it. r²SCAN at 500 eV (PAW, Γ point, dipole correction) then relaxed it for up to 12 steps, towards 0.12 eV/Å. Atoms tagged 0 stayed where the potentials put them, and those tagged 2 moved as one body. The undoped stacks' and crystalline oxides' values were calculated beforehand in the DFT code, with the same PAW files. A threshold shift is the vacuum step of a blank, which is the same stack with a layer of HfO₂, less this stack's.", "check_against_measurements": "This method missed its check: for six elements, differences between mean shifts were 0.32 V off, where 0.25 was allowed and predicting no change gives 0.44. That supports a large change's direction, and not its size. The other quantities are unchecked. No measured shift was compared for Ga. No measured shift was compared for Mo.", "limits": "There is no silicon channel, gate metal or fixed charge, and the layer was put at the interface by hand. The potentials have no explicit long-range electrostatics. PET-MAD's energies favour large dipoles more than r²SCAN's do, so it probably exaggerates differences between layers. The slab's free faces can set its gap. The melt's height is fixed by an assumed volume for each oxide, which the added thickness mostly repeats.", "note": "This is one small glass. Its step scatters from glass to glass by 0.6 to 1.2 V, depending on the layer, so only the mean of many is a prediction. A state's shares are as the DFT code divides it among the atoms, and another division would give other shares.", "zero_of_the_shifts": "The blank only adds HfO₂ to HfO₂, which should shift nothing, yet its vacuum step lies 0.26 ± 0.05 V from that of the stack with no layer, for an unknown cause. So the zero of these shifts is unsure by about that much, and those from the blank were mostly more negative than the measured ones.", "threshold_shift_of_all_cells_V": {"mean": 0.204, "standard_error": 0.068, "cells": 126, "mean_from_the_stack_with_no_layer": 0.467}, "r2SCAN": {"vacuum_step_hafnia_less_silica_eV": -1.185, "slab_gap_eV": 2.481, "highest_filled_state_shares": {"Si": 0.0, "O": 0.94, "Hf": 0.06, "Ga": 0.0, "Mo": 0.0}, "lowest_empty_state_shares": {"Si": 0.0, "O": 0.39, "Hf": 0.02, "Ga": 0.02, "Mo": 0.56}, "threshold_shift_V": -0.294, "largest_force_left_eV_per_angstrom": 0.52, "dopants": {"Ga": {"effective_coordination_number": 3.99, "oxygen_bond_angstrom": 1.851, "share_of_its_oxygens_on_Si": 0.46, "share_of_its_oxygens_on_Hf": 0.5}, "Mo": {"effective_coordination_number": 4.43, "oxygen_bond_angstrom": 1.818, "share_of_its_oxygens_on_Si": 0.0, "share_of_its_oxygens_on_Hf": 0.6}}, "Si_O_Si_bridges": 41, "oxygens_on_one_Si": 14, "O_O_bonds": 0}, "structure_from_the_learned_potentials": {"cell_angstrom": [10.5, 10.5, 29.0], "elements": "Si O Si O O O O O O Si O O Si O O O Si O O O Si O O O Si O O O O O Si O Si Si Si Si Si Si O O O O O Si Si O O O Si O O Si O Si Si O O Si O Si O O O O Si O O O O O Si O O Hf O O O O O O O O Hf Hf O Hf O O Hf O O O O O O O O O Hf Hf Hf Hf Hf Hf Hf O Hf O O O O O Hf Hf Hf Hf O O O Hf O O O Hf O O O Hf O O O O O Hf Hf O O O O Hf O Hf O O Ga O O Ga O O O O O O O O Ga Mo Mo Ga O O O O O Ga Ga", "tags": "00101001100001000111111100000101000011100011011011010110011001000110111021122122111211212121211222121211122111121121221122221122221212211212122111111111111111111111111", "positions_angstrom": [[4.132, 8.754, 5.839], [2.688, 8.373, 5.137], [1.392, 8.917, 13.857], [7.721, 10.191, 6.2], [1.642, 8.748, 12.246], [3.812, 10.216, 6.447], [1.936, 1.716, 5.958], [4.122, 3.122, 10.032], [6.26, 7.39, 11.822], [5.612, 3.394, 6.551], [0.353, 2.418, 8.047], [10.269, 0.332, 6.554], [8.254, 7.881, 8.375], [9.384, 2.896, 10.21], [8.756, 3.938, 7.81], [3.432, 5.638, 8.257], [9.342, 2.672, 8.641], [2.202, 1.634, 10.81], [4.193, 8.787, 12.047], [6.31, 10.34, 12.299], [2.908, 7.988, 11.541], [5.795, 5.489, 9.857], [8.613, 0.975, 12.7], [1.282, 6.242, 9.76], [0.407, 1.832, 6.509], [3.043, 1.366, 8.227], [9.001, 9.326, 8.357], [4.945, 4.82, 6.128], [0.233, 7.231, 5.459], [0.309, 7.879, 14.518], [9.237, 6.753, 5.897], [2.726, 8.815, 14.753], [8.638, 3.799, 6.183], [2.546, 6.866, 8.882], [3.883, 5.871, 6.702], [1.753, 7.31, 5.985], [1.335, 5.656, 11.271], [6.764, 3.787, 12.37], [4.475, 0.47, 10.429], [9.83, 2.774, 5.682], [2.514, 5.866, 5.807], [5.71, 3.415, 8.155], [0.534, 2.362, 12.732], [1.938, 2.785, 11.926], [7.04, 8.724, 5.981], [6.536, 3.254, 10.856], [10.01, 8.196, 19.169], [8.46, 1.379, 8.163], [5.531, 3.871, 9.692], [0.47, 10.28, 14.007], [4.424, 7.41, 6.727], [8.942, 5.465, 12.56], [5.634, 8.903, 5.177], [6.834, 6.484, 10.659], [7.467, 0.067, 13.407], [9.16, 6.843, 7.52], [8.917, 5.226, 5.47], [3.481, 1.616, 9.794], [7.765, 7.457, 9.794], [3.354, 1.25, 6.659], [6.888, 8.104, 7.503], [10.468, 5.77, 12.202], [7.098, 3.296, 5.886], [4.581, 2.198, 6.147], [8.854, 0.055, 7.313], [3.037, 3.177, 13.02], [6.334, 2.591, 13.401], [1.863, 7.658, 7.604], [8.015, 5.52, 11.25], [3.148, 7.957, 9.915], [4.743, 10.3, 11.924], [8.114, 7.74, 5.234], [9.137, 1.459, 23.808], [6.249, 0.488, 17.632], [1.785, 1.816, 15.535], [6.328, 1.457, 23.858], [9.138, 4.962, 23.806], [6.381, 6.579, 18.51], [1.398, 3.208, 22.047], [3.894, 8.458, 23.809], [8.128, 1.557, 20.194], [7.726, 4.619, 20.17], [1.047, 0.924, 17.605], [10.432, 10.206, 23.435], [5.2, 4.446, 19.093], [3.719, 3.324, 19.775], [3.888, 1.464, 23.804], [7.857, 9.875, 18.078], [7.766, 1.459, 22.336], [6.76, 2.372, 17.18], [3.929, 6.707, 21.85], [2.547, 10.268, 17.975], [9.144, 8.46, 23.809], [3.748, 7.07, 17.579], [5.104, 9.797, 16.622], [3.885, 4.962, 23.81], [6.327, 4.957, 23.86], [3.923, 3.215, 21.85], [7.082, 4.566, 18.26], [5.182, 6.708, 23.435], [4.146, 8.222, 16.006], [2.517, 4.96, 22.334], [8.034, 7.745, 18.47], [9.467, 9.093, 15.265], [4.456, 6.729, 19.353], [6.648, 3.209, 22.046], [10.435, 6.708, 23.431], [7.262, 4.647, 16.04], [8.27, 6.242, 13.826], [10.459, 4.8, 19.726], [9.363, 2.365, 15.167], [9.174, 3.207, 21.852], [0.779, 6.868, 19.84], [7.472, 2.659, 15.331], [7.765, 4.959, 22.335], [3.634, 10.137, 19.652], [9.177, 10.207, 21.851], [1.079, 4.959, 23.857], [8.175, 9.176, 13.788], [9.01, 10.308, 19.79], [1.078, 1.458, 23.863], [6.334, 8.46, 23.861], [6.652, 10.208, 22.043], [5.178, 3.209, 23.433], [5.133, 0.893, 19.156], [7.075, 0.684, 14.902], [6.653, 6.71, 22.049], [5.185, 10.207, 23.434], [1.402, 10.209, 22.047], [3.928, 10.205, 21.852], [8.749, 5.883, 17.941], [9.178, 6.71, 21.849], [1.094, 6.104, 17.992], [2.521, 8.46, 22.335], [2.514, 1.459, 22.336], [2.777, 1.528, 20.242], [3.436, 2.791, 17.797], [1.404, 6.71, 22.041], [7.81, 8.594, 20.272], [10.428, 3.207, 23.435], [8.997, 3.418, 18.137], [7.77, 8.459, 22.336], [1.085, 8.457, 23.858], [2.31, 8.188, 20.168], [9.367, 2.315, 11.862], [2.8, 5.061, 20.137], [5.898, 4.99, 12.917], [0.283, 1.537, 14.438], [1.544, 4.091, 11.094], [4.898, 8.596, 19.626], [8.462, 3.818, 12.818], [10.099, 5.036, 15.988], [5.455, 7.311, 14.91], [3.977, 0.618, 13.076], [2.652, 4.745, 15.786], [0.102, 0.809, 19.28], [4.491, 2.243, 13.559], [0.005, 4.66, 17.719], [2.977, 3.132, 16.12], [6.279, 6.706, 13.482], [2.602, 6.426, 11.972], [1.009, 3.162, 17.538], [4.554, 2.706, 15.35], [10.269, 10.434, 16.527], [8.392, 7.77, 16.327], [9.085, 3.328, 20.005], [8.502, 5.992, 15.781]]}, "structure_after_r2SCAN": {"cell_angstrom": [10.5, 10.5, 29.0], "elements": "Si O Si O O O O O O Si O O Si O O O Si O O O Si O O O Si O O O O O Si O Si Si Si Si Si Si O O O O O Si Si O O O Si O O Si O Si Si O O Si O Si O O O O Si O O O O O Si O O Hf O O O O O O O O Hf Hf O Hf O O Hf O O O O O O O O O Hf Hf Hf Hf Hf Hf Hf O Hf O O O O O Hf Hf Hf Hf O O O Hf O O O Hf O O O Hf O O O O O Hf Hf O O O O Hf O Hf O O Ga O O Ga O O O O O O O O Ga Mo Mo Ga O O O O O Ga Ga", "tags": "00101001100001000111111100000101000011100011011011010110011001000110111021122122111211212121211222121211122111121121221122221122221212211212122111111111111111111111111", "positions_angstrom": [[4.132, 8.754, 5.839], [2.688, 8.373, 5.137], [1.58, 8.588, 13.89], [7.721, 10.191, 6.2], [1.867, 8.494, 12.288], [3.812, 10.216, 6.447], [1.936, 1.716, 5.958], [4.236, 2.964, 10.092], [6.488, 7.183, 11.984], [5.612, 3.394, 6.551], [0.353, 2.418, 8.047], [10.269, 0.332, 6.554], [8.254, 7.881, 8.375], [9.451, 2.813, 10.21], [8.756, 3.938, 7.81], [3.432, 5.638, 8.257], [9.342, 2.672, 8.641], [2.323, 1.432, 10.806], [4.431, 8.542, 11.897], [6.574, 9.993, 11.911], [3.089, 7.791, 11.51], [5.853, 5.402, 9.947], [8.811, 0.573, 12.499], [1.338, 6.147, 9.765], [0.407, 1.832, 6.509], [3.043, 1.366, 8.227], [9.001, 9.326, 8.357], [4.945, 4.82, 6.128], [0.233, 7.231, 5.459], [0.578, 7.45, 14.511], [9.237, 6.753, 5.897], [2.912, 8.614, 14.798], [8.638, 3.799, 6.183], [2.546, 6.866, 8.882], [3.883, 5.871, 6.702], [1.753, 7.31, 5.985], [1.487, 5.472, 11.232], [6.902, 3.573, 12.338], [4.594, 0.273, 10.242], [9.83, 2.774, 5.682], [2.514, 5.866, 5.807], [5.71, 3.415, 8.155], [0.601, 2.107, 12.677], [2.017, 2.571, 11.921], [7.04, 8.724, 5.981], [6.668, 3.138, 10.79], [10.082, 7.332, 18.984], [8.46, 1.379, 8.163], [5.599, 3.789, 9.718], [0.503, 9.836, 13.939], [4.424, 7.41, 6.727], [9.103, 5.226, 12.464], [5.634, 8.903, 5.177], [6.958, 6.373, 10.71], [7.654, -0.403, 13.124], [9.16, 6.843, 7.52], [8.917, 5.226, 5.47], [3.581, 1.478, 9.773], [7.741, 7.424, 9.784], [3.354, 1.25, 6.659], [6.888, 8.104, 7.503], [10.637, 5.559, 12.181], [7.098, 3.296, 5.886], [4.581, 2.198, 6.147], [8.854, 0.055, 7.313], [3.124, 2.886, 13.042], [6.484, 2.303, 13.251], [1.863, 7.658, 7.604], [8.206, 5.413, 11.151], [3.174, 7.938, 9.881], [4.979, 10.048, 11.689], [8.114, 7.74, 5.234], [9.097, 0.376, 23.5], [6.658, -0.015, 18.133], [1.911, 1.28, 15.188], [6.288, 0.374, 23.55], [9.098, 3.878, 23.497], [6.311, 5.726, 18.259], [1.358, 2.125, 21.738], [3.853, 7.374, 23.501], [8.036, 0.447, 19.764], [7.648, 3.538, 19.891], [1.364, 0.13, 17.637], [10.392, 9.123, 23.126], [5.083, 3.565, 18.689], [3.81, 2.231, 19.502], [3.848, 0.381, 23.496], [8.105, 9.042, 17.858], [7.725, 0.375, 22.027], [6.734, 1.678, 17.13], [3.889, 5.624, 21.541], [2.718, 9.164, 17.732], [9.104, 7.376, 23.5], [3.744, 6.404, 17.388], [5.32, 9.145, 17.432], [3.845, 3.878, 23.501], [6.287, 3.874, 23.551], [3.883, 2.132, 21.541], [7.016, 3.786, 18.009], [5.142, 5.625, 23.127], [4.179, 7.913, 16.211], [2.476, 3.876, 22.025], [7.936, 6.892, 18.176], [9.622, 8.536, 15.214], [4.308, 5.789, 19.138], [6.608, 2.125, 21.737], [10.395, 5.625, 23.122], [7.291, 3.969, 15.83], [8.43, 5.87, 13.8], [10.398, 3.81, 19.496], [9.288, 1.712, 15.015], [9.134, 2.124, 21.543], [0.698, 5.837, 19.64], [7.391, 1.958, 15.217], [7.725, 3.875, 22.026], [3.976, 9.26, 19.338], [9.137, 9.124, 21.543], [1.038, 3.876, 23.548], [8.393, 8.762, 13.656], [9.325, 9.192, 19.502], [1.038, 0.374, 23.554], [6.294, 7.376, 23.552], [6.611, 9.124, 21.735], [5.137, 2.125, 23.124], [5.255, 0.382, 19.473], [6.986, 0.157, 14.516], [6.613, 5.626, 21.74], [5.145, 9.123, 23.125], [1.361, 9.126, 21.738], [3.888, 9.122, 21.544], [8.762, 5.087, 17.783], [9.138, 5.626, 21.54], [1.099, 5.168, 17.812], [2.48, 7.376, 22.027], [2.474, 0.376, 22.027], [2.687, 0.451, 19.882], [3.41, 1.485, 17.561], [1.364, 5.627, 21.733], [7.8, 7.62, 19.98], [10.388, 2.124, 23.127], [8.994, 2.552, 17.836], [7.729, 7.375, 22.028], [1.044, 7.374, 23.55], [2.33, 7.01, 19.881], [9.442, 2.038, 11.786], [2.763, 3.921, 19.89], [6.04, 4.752, 12.935], [0.281, 1.087, 14.27], [1.699, 3.901, 11.084], [4.958, 7.561, 19.652], [8.597, 3.588, 12.675], [10.144, 4.219, 15.784], [5.529, 7.112, 15.008], [4.247, 0.35, 12.861], [2.84, 3.997, 16.024], [0.167, 0.1, 19.156], [4.654, 1.978, 13.378], [0.011, 3.732, 17.496], [3.131, 2.349, 15.985], [6.389, 6.445, 13.61], [2.821, 6.202, 11.86], [1.071, 2.286, 17.362], [4.78, 2.138, 15.239], [10.531, 9.769, 16.516], [8.572, 7.056, 16.152], [9.043, 2.286, 19.679], [8.621, 5.267, 15.632]]}, "run_times": ["melt and quench of 2 cells with the learned potential PET-MAD, 64 runs (167 atoms): 2,276 to 6,122 s each on 4 vCPUs (AMD EPYC, Intel Xeon).", "r²SCAN relaxation, 128 runs (167 atoms): 87 to 890 s each on 16 vCPUs (AMD EPYC, Intel Xeon).", "HSE06 single point, 4 runs (167 atoms): 673 to 1,024 s each on 16 vCPUs (AMD EPYC, Intel Xeon)."]}